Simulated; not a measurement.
{"material": "amorphous SiO₂/largely crystalline HfO₂ with an oxide layer of 50% Al and 50% In", "family": "dipole layers between amorphous silica and largely crystalline hafnia", "design": {"dopant": "Al", "codopant": "In", "share": 50}, "added_cations_1e14_per_cm2": {"Al": 3.63, "In": 3.63}, "method": "Learned potentials made this structure. NEP89 quenched the two films, and PET-MAD relaxed them, and then, with every mass set to 25 u, melted the middle of the stack at 5000 K, held it at 3200 K for 4.5 ps, cooled it to 1400 K in 9 ps and then to 100 K, and relaxed it. r²SCAN at 500 eV (PAW, Γ point, dipole correction) then relaxed it for up to 12 steps, towards 0.12 eV/Å. Atoms tagged 0 stayed where the potentials put them, and those tagged 2 moved as one body. The undoped stacks' and crystalline oxides' values were calculated beforehand in the DFT code, with the same PAW files. A threshold shift is the vacuum step of a blank, which is the same stack with a layer of HfO₂, less this stack's.", "check_against_measurements": "This method missed its check: for six elements, differences between mean shifts were 0.32 V off, where 0.25 was allowed and predicting no change gives 0.44. That supports a large change's direction, and not its size. The other quantities are unchecked. Measured with Al alone, in other stacks: +40 mV for each 10¹⁴/cm² (Suarez-Segovia et al., IEEE Electron Device Letters), and +0.12 V for 0.56 nm of its oxide (Zheng et al., IEEE Transactions on Electron Devices, 2022). No measured shift was compared for In.", "limits": "There is no silicon channel, gate metal or fixed charge, and the layer was put at the interface by hand. The potentials have no explicit long-range electrostatics. PET-MAD's energies favour large dipoles more than r²SCAN's do, so it probably exaggerates differences between layers. The slab's free faces can set its gap. The melt's height is fixed by an assumed volume for each oxide, which the added thickness mostly repeats.", "note": "This is one small glass. Its step scatters from glass to glass by 0.6 to 1.2 V, depending on the layer, so only the mean of many is a prediction. A state's shares are as the DFT code divides it among the atoms, and another division would give other shares.", "zero_of_the_shifts": "The blank only adds HfO₂ to HfO₂, which should shift nothing, yet its vacuum step lies 0.26 ± 0.05 V from that of the stack with no layer, for an unknown cause. So the zero of these shifts is unsure by about that much, and those from the blank were mostly more negative than the measured ones.", "threshold_shift_of_all_cells_V": {"mean": 0.037, "standard_error": 0.075, "cells": 128, "mean_from_the_stack_with_no_layer": 0.302}, "r2SCAN": {"vacuum_step_hafnia_less_silica_eV": -0.812, "slab_gap_eV": 3.142, "highest_filled_state_shares": {"O": 0.95, "Si": 0.0, "Hf": 0.04, "In": 0.01, "Al": 0.0}, "lowest_empty_state_shares": {"O": 0.54, "Si": 0.03, "Hf": 0.04, "In": 0.38, "Al": 0.02}, "threshold_shift_V": -0.815, "largest_force_left_eV_per_angstrom": 0.078, "dopants": {"Al": {"effective_coordination_number": 4.15, "oxygen_bond_angstrom": 1.801, "share_of_its_oxygens_on_Si": 0.07, "share_of_its_oxygens_on_Hf": 1.0}, "In": {"effective_coordination_number": 4.44, "oxygen_bond_angstrom": 2.089, "share_of_its_oxygens_on_Si": 0.24, "share_of_its_oxygens_on_Hf": 0.82}}, "Si_O_Si_bridges": 44, "oxygens_on_one_Si": 8, "O_O_bonds": 0}, "structure_from_the_learned_potentials": {"cell_angstrom": [10.5, 10.5, 29.0], "elements": "O O O Si O Si Si Si O O O O O O Si O Si Si O O O O O O Si O Si O O Si Si Si O Si O O O Si Si O O O O O O O O Si O O O Si O Si O O O O O O Si O Si O Si O Si O Si O Si O O O O O O O Hf O O O O O O Hf Hf Hf O Hf O Hf O O Hf O O O O O O O O O O Hf O O Hf O O O O Hf O Hf Hf O O O O Hf O Hf O O Hf O O O Hf Hf O O Hf Hf Hf Hf O Hf Hf O O Hf O In O Al Al Al O Al In In O O O O O O O O In O", "tags": "10100011111111100111100011000101010111110011101110101110000000100111000011211211212212221111122212121121122211221111222221211221111121222221222111111111111111111111", "positions_angstrom": [[5.375, 7.733, 11.57], [4.009, 0.845, 5.934], [1.975, 0.011, 12.563], [4.506, 9.771, 6.049], [3.148, 3.468, 6.401], [2.521, 4.906, 6.998], [3.504, 4.988, 9.932], [8.707, 3.036, 9.378], [4.543, 10.115, 12.27], [9.243, 5.018, 12.204], [10.02, 2.956, 13.403], [9.074, 7.7, 12.427], [9.695, 2.869, 10.678], [5.262, 5.287, 15.278], [6.39, 3.047, 11.432], [4.399, 2.02, 8.294], [7.486, 9.611, 6.24], [4.059, 2.055, 9.892], [7.441, 6.16, 13.714], [3.109, 0.826, 10.33], [7.178, 9.56, 12.2], [7.993, 0.663, 6.099], [10.472, 0.589, 6.483], [8.596, 8.468, 5.826], [5.741, 9.318, 11.534], [7.382, 6.296, 10.944], [9.773, 7.464, 6.382], [3.448, 8.718, 5.338], [9.188, 4.302, 8.511], [3.117, 10.197, 11.468], [3.411, 1.947, 6.996], [8.241, 6.32, 12.343], [0.634, 7.739, 5.492], [1.869, 10.481, 14.17], [2.069, 1.305, 7.655], [2.909, 8.762, 10.742], [2.027, 7.392, 12.773], [8.73, 9.184, 11.856], [9.144, 3.389, 12.106], [7.26, 3.432, 10.048], [2.666, 6.396, 6.29], [0.243, 10.16, 8.879], [8.919, 9.052, 10.231], [3.269, 3.43, 10.292], [2.479, 3.624, 14.158], [9.349, 5.873, 6.309], [5.805, 9.809, 9.986], [2.003, 7.477, 11.158], [0.624, 7.786, 10.368], [8.902, 1.745, 8.377], [5.401, 1.935, 10.794], [9.834, 4.478, 7.023], [2.517, 6.019, 10.679], [1.679, 7.458, 14.372], [0.871, 1.092, 14.815], [1.863, 9.152, 7.178], [10.144, 7.732, 7.959], [6.03, 9.548, 5.467], [9.42, 3.087, 6.217], [0.948, 4.583, 7.171], [9.185, 1.55, 6.777], [3.348, 5.159, 8.355], [5.891, 6.688, 10.435], [7.209, 9.273, 7.803], [2.166, 7.961, 6.063], [7.709, 2.64, 12.378], [10.23, 8.668, 9.327], [5.026, 5.347, 10.323], [1.078, 0.036, 7.539], [4.611, 9.432, 7.646], [5.838, 8.989, 8.601], [5.655, 7.423, 8.989], [3.933, 9.207, 16.979], [0.46, 0.695, 20.011], [1.72, 4.226, 23.61], [3.65, 2.854, 19.187], [8.293, 7.749, 19.067], [4.159, 0.716, 23.66], [7.686, 2.868, 19.504], [8.398, 4.912, 16.383], [1.755, 2.479, 21.653], [8.426, 4.786, 19.209], [1.719, 0.725, 23.606], [6.972, 7.72, 23.611], [1.38, 1.626, 17.633], [5.597, 4.22, 22.137], [0.349, 4.222, 22.134], [8.265, 5.969, 23.235], [0.973, 4.147, 19.821], [4.706, 4.044, 18.1], [6.209, 10.207, 15.243], [1.539, 6.052, 19.295], [3.782, 3.395, 16.365], [4.162, 4.218, 23.661], [5.596, 0.718, 22.138], [9.41, 0.721, 23.662], [10.431, 9.277, 17.978], [1.757, 9.47, 21.652], [4.781, 1.128, 16.891], [9.413, 4.22, 23.66], [0.547, 3.838, 16.284], [0.513, 7.655, 20.099], [9.728, 2.473, 21.844], [6.052, 2.553, 14.827], [3.183, 5.475, 18.16], [8.263, 9.468, 23.236], [9.733, 9.474, 21.847], [4.48, 2.468, 21.847], [7.36, 9.554, 19.65], [2.851, 0.286, 19.545], [7.007, 5.971, 21.651], [9.731, 5.971, 21.841], [9.346, 2.832, 18.222], [4.597, 3.797, 14.308], [5.904, 7.873, 20.031], [6.676, 1.546, 16.31], [8.262, 2.47, 23.237], [4.482, 9.467, 21.844], [7.008, 9.465, 21.654], [6.972, 4.222, 23.607], [1.721, 7.719, 23.604], [2.033, 2.528, 15.968], [1.758, 5.967, 21.648], [3.969, 7.166, 17.034], [10.48, 6.161, 17.916], [4.482, 5.968, 21.844], [0.346, 0.724, 22.137], [2.608, 7.842, 18.644], [8.336, 0.814, 19.416], [5.939, 4.273, 19.973], [7.064, 6.109, 15.642], [1.853, 2.238, 19.553], [9.413, 7.718, 23.657], [6.714, 9.876, 17.771], [0.349, 7.72, 22.132], [5.6, 7.718, 22.137], [3.013, 5.968, 23.233], [3.012, 2.47, 23.236], [4.162, 7.718, 23.661], [6.936, 6.155, 19.515], [3.013, 9.467, 23.235], [7.005, 2.469, 21.654], [6.969, 0.719, 23.607], [1.447, 9.346, 19.46], [1.392, 9.036, 14.691], [0.563, 4.572, 14.312], [5.474, 3.892, 12.468], [9.618, 4.495, 17.58], [6.922, 8.952, 16.301], [4.497, 10.316, 15.745], [8.644, 0.941, 16.034], [9.504, 7.721, 17.749], [9.862, 0.849, 17.903], [9.389, 1.052, 14.144], [5.772, 5.909, 17.862], [5.856, 0.517, 20.066], [2.859, 7.002, 15.4], [5.755, 7.69, 16.045], [3.242, 0.556, 14.814], [6.511, 2.841, 17.881], [0.379, 6.53, 14.573], [9.594, 10.308, 12.604], [4.575, 0.022, 18.597], [8.336, 7.868, 16.35]]}, "structure_after_r2SCAN": {"cell_angstrom": [10.5, 10.5, 29.0], "elements": "O O O Si O Si Si Si O O O O O O Si O Si Si O O O O O O Si O Si O O Si Si Si O Si O O O Si Si O O O O O O O O Si O O O Si O Si O O O O O O Si O Si O Si O Si O Si O Si O O O O O O O Hf O O O O O O Hf Hf Hf O Hf O Hf O O Hf O O O O O O O O O O Hf O O Hf O O O O Hf O Hf Hf O O O O Hf O Hf O O Hf O O O Hf Hf O O Hf Hf Hf Hf O Hf Hf O O Hf O In O Al Al Al O Al In In O O O O O O O O In O", "tags": "10100011111111100111100011000101010111110011101110101110000000100111000011211211212212221111122212121121122211221111222221211221111121222221222111111111111111111111", "positions_angstrom": [[5.465, 7.714, 11.587], [4.009, 0.845, 5.934], [1.973, -0.223, 12.478], [4.506, 9.771, 6.049], [3.148, 3.468, 6.401], [2.521, 4.906, 6.998], [3.482, 4.944, 9.929], [8.739, 3.024, 9.37], [4.552, 10.058, 12.247], [9.264, 4.95, 12.085], [10.071, 2.879, 13.349], [8.996, 7.621, 12.399], [9.756, 2.816, 10.628], [5.278, 5.007, 15.242], [6.453, 2.951, 11.398], [4.399, 2.02, 8.294], [7.486, 9.611, 6.24], [4.073, 2.008, 9.893], [7.434, 5.94, 13.632], [3.131, 0.764, 10.315], [7.222, 9.6, 12.173], [7.993, 0.663, 6.099], [10.472, 0.589, 6.483], [8.596, 8.468, 5.826], [5.789, 9.303, 11.532], [7.381, 6.21, 10.869], [9.773, 7.464, 6.382], [3.448, 8.718, 5.338], [9.188, 4.302, 8.511], [3.15, 10.082, 11.4], [3.411, 1.947, 6.996], [8.228, 6.207, 12.276], [0.634, 7.739, 5.492], [1.849, 10.23, 14.08], [2.069, 1.305, 7.655], [2.992, 8.649, 10.648], [2.064, 7.321, 12.691], [8.736, 9.108, 11.803], [9.204, 3.334, 12.057], [7.284, 3.388, 10.022], [2.666, 6.396, 6.29], [0.243, 10.16, 8.879], [8.875, 8.972, 10.174], [3.282, 3.381, 10.289], [2.564, 3.363, 14.069], [9.349, 5.873, 6.309], [5.814, 9.8, 9.984], [2.013, 7.417, 11.087], [0.63, 7.812, 10.358], [8.902, 1.745, 8.377], [5.434, 1.863, 10.762], [9.834, 4.478, 7.023], [2.416, 5.925, 10.624], [1.694, 7.249, 14.274], [0.878, 0.88, 14.674], [1.863, 9.152, 7.178], [10.144, 7.732, 7.959], [6.03, 9.548, 5.467], [9.42, 3.087, 6.217], [0.948, 4.583, 7.171], [9.185, 1.55, 6.777], [3.348, 5.159, 8.355], [5.895, 6.665, 10.423], [7.209, 9.273, 7.803], [2.166, 7.961, 6.063], [7.786, 2.531, 12.314], [10.223, 8.665, 9.314], [4.972, 5.364, 10.355], [1.078, 0.036, 7.539], [4.611, 9.432, 7.646], [5.838, 8.989, 8.601], [5.655, 7.423, 8.989], [3.997, 8.798, 16.76], [0.627, 0.254, 19.813], [1.913, 3.778, 23.409], [3.793, 2.467, 19.012], [8.47, 7.32, 18.872], [4.352, 0.269, 23.459], [7.843, 2.416, 19.307], [8.602, 4.524, 16.175], [1.948, 2.031, 21.453], [8.606, 4.347, 19.019], [1.912, 0.278, 23.406], [7.165, 7.273, 23.41], [1.526, 1.196, 17.449], [5.79, 3.772, 21.936], [0.542, 3.775, 21.934], [8.458, 5.521, 23.034], [1.128, 3.725, 19.616], [4.879, 3.636, 17.942], [6.248, 9.822, 15.047], [1.712, 5.633, 19.095], [3.94, 2.975, 16.216], [4.355, 3.771, 23.46], [5.789, 0.27, 21.937], [9.603, 0.274, 23.462], [10.59, 8.856, 17.771], [1.95, 9.023, 21.452], [4.882, 0.713, 16.746], [9.606, 3.773, 23.46], [0.724, 3.501, 16.253], [0.696, 7.226, 19.899], [9.921, 2.026, 21.644], [6.118, 2.233, 14.652], [3.379, 5.08, 17.96], [8.456, 9.021, 23.035], [9.926, 9.026, 21.646], [4.673, 2.021, 21.646], [7.531, 9.125, 19.446], [3.021, -0.131, 19.364], [7.2, 5.524, 21.451], [9.924, 5.524, 21.64], [9.489, 2.392, 18.032], [4.662, 3.532, 14.222], [6.075, 7.44, 19.822], [6.737, 1.157, 16.1], [8.455, 2.023, 23.037], [4.675, 9.02, 21.644], [7.201, 9.018, 21.453], [7.164, 3.775, 23.407], [1.914, 7.272, 23.403], [2.178, 2.157, 15.838], [1.951, 5.52, 21.448], [4.099, 6.755, 16.795], [10.636, 5.768, 17.73], [4.675, 5.521, 21.644], [0.539, 0.277, 21.936], [2.778, 7.42, 18.45], [8.508, 0.375, 19.222], [6.114, 3.842, 19.78], [7.179, 5.728, 15.576], [2.013, 1.811, 19.368], [9.606, 7.271, 23.456], [6.866, 9.478, 17.57], [0.542, 7.272, 21.932], [5.793, 7.27, 21.937], [3.206, 5.52, 23.032], [3.205, 2.022, 23.035], [4.355, 7.27, 23.46], [7.132, 5.728, 19.331], [3.206, 9.02, 23.034], [7.198, 2.021, 21.454], [7.162, 0.272, 23.407], [1.616, 8.922, 19.264], [1.39, 8.806, 14.666], [0.697, 4.359, 14.369], [5.549, 3.805, 12.414], [9.762, 4.085, 17.448], [7.05, 8.591, 16.081], [4.542, 9.949, 15.568], [8.698, 0.563, 15.846], [9.66, 7.311, 17.538], [10.005, 0.42, 17.678], [9.409, 0.963, 13.981], [6.034, 5.46, 17.66], [6.026, 0.072, 19.864], [2.893, 6.686, 15.212], [5.884, 7.329, 15.922], [3.238, 0.268, 14.742], [6.663, 2.412, 17.69], [0.396, 6.315, 14.44], [9.697, 10.185, 12.48], [4.733, -0.479, 18.415], [8.448, 7.472, 16.178]]}, "run_times": ["melt and quench of 2 cells with the learned potential PET-MAD, 64 runs (164 atoms): 1,983 to 5,738 s each on 4 vCPUs (AMD EPYC, Intel Xeon).", "r²SCAN relaxation, 128 runs (164 atoms): 97 to 1,461 s each on 16 vCPUs (AMD EPYC, Intel Xeon).", "HSE06 single point, 4 runs (164 atoms): 412 to 609 s each on 16 vCPUs (AMD EPYC)."]}